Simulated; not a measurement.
{"material": "β-Al₀.₇₅Ga₁.₂₅O₃/β-AlIn₀.₂₅Ga₀.₇₅O₃ on β-AlIn₀.₂₅Ga₀.₇₅O₃(−201)", "family": "junctions of β-Ga₂O₃'s alloys", "design": {"substrate": "beta-AlIn0.25Ga0.75O3", "face": "-201", "first": "beta-Al0.75Ga1.25O3", "second": "beta-AlIn0.25Ga0.75O3"}, "junction": "β-Al₀.₇₅Ga₁.₂₅O₃/β-AlIn₀.₂₅Ga₀.₇₅O₃ on β-AlIn₀.₂₅Ga₀.₇₅O₃(−201)", "structure": "β-gallia", "substrate": "β-AlIn₀.₂₅Ga₀.₇₅O₃", "face": "(−201)", "method": {"program": "dft", "version": "0.2.0 for most permittivities and relaxations of superlattices", "settings": "PAW at 520 eV. Each layer is relaxed in r²SCAN as a strained bulk crystal. Its band edges are those of a dielectric-dependent hybrid, which is PBE0 with its share of exact exchange set once to the inverse of the layer's electronic permittivity in r²SCAN. r²SCAN adds the shifts from a finer k-mesh and from spin–orbit coupling. The potentials at the atoms of an r²SCAN superlattice line up the two layers, whose middles are held while the interfaces relax, and the barriers are the mean of its two interfaces'."}, "check_against_measurements": {"summary": "The barrier for electrons was compared with 10 measured junctions of β-(Al,Ga)₂O₃ on β-Ga₂O₃ (Bhuiyan et al., 2020, 2021 and 2023; Wakabayashi et al., 2018), each a valence offset from photoemission plus measured gaps, with up to 52% Al, which was rounded to eighths. Its mean error was 0.07 eV in a value and 0.12 eV in a change between two junctions, but nine of the ten come from one laboratory and are uncertain by 0.15 to 0.2 eV, and four are on (100), which isn't offered here since its calculated value depends by up to 0.2 eV on where the alloy's cell is cut. The barrier for holes, on which the type of alignment rests, failed its check, and the face's effect, alloys with In or more Al, other substrates and the gaps are unchecked.", "properties": {"barrier for electrons": {"bar": "met", "least_change_taken_as_resolved": "0.2 eV"}}, "failed": {"barrier for holes": "an error in a change of 0.133 eV, against a bar of 0.06 and 0.125 for predicting no change"}}, "warnings": "An alloy is one small ordered cell, the interfaces are undoped, and the atoms don't vibrate. Whether a layer could be grown, or would relax its strain, separate or take another structure, is untested.", "definitions": "The barrier for electrons is the second layer's conduction edge less the first's, and that for holes is the first's valence edge less the second's. Of the four methods, the last is the result, and the only one that the check against measurements speaks of. The substrate only sets the lattice in the plane. Strain is positive under tension, against a lattice that in an alloy is interpolated linearly between calculated ones.", "barriers_from_the_first_layer_into_the_second_eV": {"r²SCAN": {"electrons": 0.077, "holes": -0.133}, "HSE06": {"electrons": 0.046, "holes": -0.123}, "dielectric-dependent hybrid": {"electrons": 0.061, "holes": -0.076}, "that hybrid with spin–orbit coupling": {"electrons": 0.062, "holes": -0.076}}, "calculated_alignment": "between straddling and staggered, as one barrier is under 0.1 eV", "layers": [{"material": "β-Al₀.₇₅Ga₁.₂₅O₃", "is_an_ordered_model_of_an_alloy": true, "strains_along_the_cell_vectors_in_the_plane_percent": [1.31, 1.0], "principal_strains_in_the_plane_percent": [1.0, 1.31], "strain_along_the_growth_percent": -0.91, "mean_bonds_A": {"Al–O": 1.948, "Ga–O": 1.999, "Ga–O in tetrahedra": 1.849}, "electronic_permittivity_r2scan": 3.47, "share_of_exact_exchange": 0.288, "orbitals_of_the_edges_r2scan": {"valence": {"O 2p": 0.984, "Ga 3d": 0.01}, "conduction": {"O 2s": 0.306, "O 2p": 0.051, "Al 3s": 0.136, "Ga 4s": 0.497, "Ga 4p": 0.008}}, "gap_eV": {"r²SCAN": 3.528, "HSE06": 4.657, "dielectric-dependent hybrid": 5.784, "that hybrid with spin–orbit coupling": 5.784}, "structure_before_relaxing_A": {"symbols": ["O", "O", "O", "O", "O", "O", "O", "O", "O", "O", "O", "O", "Al", "Al", "Al", "Ga", "Ga", "Ga", "Ga", "Ga"], "cell": [[14.720552, 0.0, 0.0], [0.0, 3.021, 0.0], [3.362036, 0.0, 4.601132]], "positions": [[3.276217, 0.0, 0.998446], [10.636493, 1.5105, 0.998446], [13.031309, 0.0, 1.012249], [5.671033, 1.5105, 1.012249], [8.192333, 0.0, 1.2193], [15.552609, 1.5105, 1.2193], [9.890255, 0.0, 3.381832], [2.529979, 1.5105, 3.381832], [5.051279, 0.0, 3.588883], [12.411555, 1.5105, 3.588883], [14.806371, 0.0, 3.602686], [7.446095, 1.5105, 3.602686], [5.02516, 0.0, 0.027607], [12.385436, 1.5105, 0.027607], [13.057428, 0.0, 4.573525], [5.697153, 1.5105, 4.573525], [14.690086, 0.0, 1.771436], [7.32981, 1.5105, 1.771436], [3.392502, 0.0, 2.829696], [10.752778, 1.5105, 2.829696]]}, "structure_after_relaxing_A": {"symbols": ["O", "O", "O", "O", "O", "O", "O", "O", "O", "O", "O", "O", "Al", "Al", "Al", "Ga", "Ga", "Ga", "Ga", "Ga"], "cell": [[14.720552, 0.0, 0.0], [0.0, 3.021, 0.0], [3.433238, 0.0, 4.590828]], "positions": [[3.359743, -0.0, 0.991067], [10.670384, 1.5105, 0.978593], [13.007803, 0.0, 0.95998], [5.716983, 1.5105, 0.949097], [8.276232, 0.0, 1.170071], [15.556613, 1.5105, 1.209161], [9.923774, 0.0, 3.411573], [2.504833, 1.5105, 3.419105], [5.090061, 0.0, 3.57564], [12.486372, 1.5105, 3.628836], [14.822983, 0.0, 3.627213], [7.545897, 1.5105, 3.598746], [5.046346, 0.0, 0.01213], [12.341147, 1.5105, 0.01737], [13.148384, 0.0, 4.583055], [5.783638, 1.5105, 4.574541], [14.660538, -0.0, 1.761756], [7.380654, 1.5105, 1.732271], [3.399142, -0.0, 2.858076], [10.816373, 1.5105, 2.849993]]}}, {"material": "β-AlIn₀.₂₅Ga₀.₇₅O₃", "is_an_ordered_model_of_an_alloy": true, "strains_along_the_cell_vectors_in_the_plane_percent": [0.0, 0.0], "principal_strains_in_the_plane_percent": [-0.0, 0.0], "strain_along_the_growth_percent": 0.07, "mean_bonds_A": {"In–O": 2.129, "Al–O": 1.951, "Al–O in tetrahedra": 1.795, "Ga–O in tetrahedra": 1.839}, "electronic_permittivity_r2scan": 3.4, "share_of_exact_exchange": 0.294, "orbitals_of_the_edges_r2scan": {"valence": {"O 2p": 0.98, "Al 3p": 0.007}, "conduction": {"O 2s": 0.286, "O 2p": 0.091, "In 5s": 0.166, "Al 3s": 0.137, "Al 3p": 0.008, "Ga 4s": 0.296, "Ga 4p": 0.012}}, "gap_eV": {"r²SCAN": 3.473, "HSE06": 4.58, "dielectric-dependent hybrid": 5.769, "that hybrid with spin–orbit coupling": 5.769}, "structure_before_relaxing_A": {"symbols": ["O", "O", "O", "O", "O", "O", "O", "O", "O", "O", "O", "O", "In", "Al", "Al", "Al", "Al", "Ga", "Ga", "Ga"], "cell": [[14.720552, 0.0, 0.0], [0.0, 3.021, 0.0], [3.4063, 0.0, 4.653538]], "positions": [[3.285822, 0.0, 1.009818], [10.646098, 1.5105, 1.009818], [13.041047, 0.0, 1.023778], [5.680771, 1.5105, 1.023778], [8.204063, 0.0, 1.233187], [15.564339, 1.5105, 1.233187], [9.922788, 0.0, 3.42035], [2.562512, 1.5105, 3.42035], [5.085805, 0.0, 3.629759], [12.446081, 1.5105, 3.629759], [14.841029, 0.0, 3.64372], [7.480753, 1.5105, 3.64372], [5.025425, 0.0, 0.027921], [12.385701, 1.5105, 0.027921], [13.101426, 0.0, 4.625616], [5.74115, 1.5105, 4.625616], [14.707127, 0.0, 1.791612], [7.346852, 1.5105, 1.791612], [3.419724, 0.0, 2.861926], [10.78, 1.5105, 2.861926]]}, "structure_after_relaxing_A": {"symbols": ["O", "O", "O", "O", "O", "O", "O", "O", "O", "O", "O", "O", "In", "Al", "Al", "Al", "Al", "Ga", "Ga", "Ga"], "cell": [[14.720552, 0.0, 0.0], [0.0, 3.021, 0.0], [3.448173, 0.0, 4.656591]], "positions": [[3.083773, 0.0, 1.041761], [10.750941, 1.5105, 0.931721], [13.069028, 0.0, 0.981753], [5.761605, 1.5105, 1.189765], [8.374576, 0.0, 1.193843], [15.446603, 1.5105, 1.262656], [10.140069, 0.0, 3.344951], [2.496832, 1.5105, 3.457069], [4.967331, 0.0, 3.76311], [12.601926, 1.5105, 3.678362], [14.878855, 0.0, 3.60788], [7.322133, 1.5105, 3.608914], [5.01399, 0.0, -0.01356], [12.395027, 1.5105, -0.010257], [13.257564, 0.0, 4.618507], [5.610166, 1.5105, 4.691031], [14.668768, 0.0, 1.793703], [7.47698, 1.5105, 1.754847], [3.357873, 0.0, 2.889925], [11.013206, 1.5105, 2.779929]]}}], "superlattice": {"thicknesses_A": {"β-Al₀.₇₅Ga₁.₂₅O₃": 13.8, "β-AlIn₀.₂₅Ga₀.₇₅O₃": 14.0}, "atoms_held": [1, 4, 7, 10, 13, 16, 19, 22, 25, 28, 31, 34, 37, 40, 43, 46, 49, 52, 55, 58, 61, 64, 67, 70, 73, 76, 79, 82, 85, 88, 91, 94, 97, 100, 103, 106, 109, 112, 115, 118], "structure_before_relaxing_A": {"symbols": ["O", "O", "O", "O", "O", "O", "O", "O", "O", "O", "O", "O", "O", "O", "O", "O", "O", "O", "O", "O", "O", "O", "O", "O", "O", "O", "O", "O", "O", "O", "O", "O", "O", "O", "O", "O", "Al", "Al", "Al", "Al", "Al", "Al", "Al", "Al", "Al", "Ga", "Ga", "Ga", "Ga", "Ga", "Ga", "Ga", "Ga", "Ga", "Ga", "Ga", "Ga", "Ga", "Ga", "Ga", "O", "O", "O", "O", "O", "O", "O", "O", "O", "O", "O", "O", "O", "O", "O", "O", "O", "O", "O", "O", "O", "O", "O", "O", "O", "O", "O", "O", "O", "O", "O", "O", "O", "O", "O", "O", "In", "In", "In", "Al", "Al", "Al", "Al", "Al", "Al", "Al", "Al", "Al", "Al", "Al", "Al", "Ga", "Ga", "Ga", "Ga", "Ga", "Ga", "Ga", "Ga", "Ga"], "cell": [[14.720552, 0.0, 0.0], [0.0, 3.021, 0.0], [5.923681, 0.0, 27.742257]], "positions": [[3.359743, 0.0, 0.991067], [6.792981, 0.0, 5.581895], [10.226219, 0.0, 10.172723], [10.670384, 1.5105, 0.978593], [14.103622, 1.5105, 5.569421], [2.816308, 1.5105, 10.160249], [13.007803, 0.0, 0.95998], [1.720489, 0.0, 5.550808], [5.153727, 0.0, 10.141636], [5.716983, 1.5105, 0.949097], [9.150221, 1.5105, 5.539925], [12.583459, 1.5105, 10.130753], [8.276232, 0.0, 1.170071], [11.70947, 0.0, 5.760899], [15.142708, 0.0, 10.351727], [0.836061, 1.5105, 1.209161], [4.269299, 1.5105, 5.799989], [7.702537, 1.5105, 10.390817], [9.923774, 0.0, 3.411573], [13.357012, 0.0, 8.002401], [16.79025, 0.0, 12.593229], [2.504833, 1.5105, 3.419105], [5.938071, 1.5105, 8.009933], [9.371309, 1.5105, 12.600761], [5.090061, 0.0, 3.57564], [8.523299, 0.0, 8.166468], [11.956537, 0.0, 12.757296], [12.486372, 1.5105, 3.628836], [15.91961, 1.5105, 8.219664], [4.632296, 1.5105, 12.810492], [14.822983, 0.0, 3.627213], [3.535669, 0.0, 8.218041], [6.968907, 0.0, 12.808869], [7.545897, 1.5105, 3.598746], [10.979135, 1.5105, 8.189574], [14.412373, 1.5105, 12.780402], [5.046346, 0.0, 0.01213], [8.479584, 0.0, 4.602958], [11.912822, 0.0, 9.193786], [12.341147, 1.5105, 0.01737], [1.053833, 1.5105, 4.608198], [4.487071, 1.5105, 9.199026], [13.148384, 0.0, 4.583055], [16.581622, 0.0, 9.173883], [5.294308, 0.0, 13.764711], [5.783638, 1.5105, 4.574541], [9.216876, 1.5105, 9.165369], [12.650114, 1.5105, 13.756197], [14.660538, 0.0, 1.761756], [3.373224, 0.0, 6.352584], [6.806462, 0.0, 10.943412], [7.380654, 1.5105, 1.732271], [10.813892, 1.5105, 6.323099], [14.24713, 1.5105, 10.913927], [3.399142, 0.0, 2.858076], [6.83238, 0.0, 7.448904], [10.265618, 0.0, 12.039732], [10.816373, 1.5105, 2.849993], [14.249611, 1.5105, 7.440821], [2.962297, 1.5105, 12.031649], [13.383487, 0.0, 14.814245], [16.83166, 0.0, 19.470836], [5.559281, 0.0, 24.127427], [6.330103, 1.5105, 14.704205], [9.778276, 1.5105, 19.360796], [13.226449, 1.5105, 24.017387], [8.64819, 0.0, 14.754237], [12.096363, 0.0, 19.410828], [15.544536, 0.0, 24.067419], [16.061319, 1.5105, 14.962249], [4.78894, 1.5105, 19.61884], [8.237113, 1.5105, 24.275431], [3.953738, 0.0, 14.966327], [7.401911, 0.0, 19.622918], [10.850084, 0.0, 24.279509], [11.025765, 1.5105, 15.03514], [14.473938, 1.5105, 19.691731], [17.922111, 1.5105, 24.348322], [5.719231, 0.0, 17.117435], [9.167404, 0.0, 21.774026], [12.615577, 0.0, 26.430617], [12.796546, 1.5105, 17.229553], [16.244719, 1.5105, 21.886144], [19.692892, 1.5105, 26.542735], [15.267045, 0.0, 17.535594], [18.715218, 0.0, 22.192185], [7.442839, 0.0, 26.848776], [8.181088, 1.5105, 17.450846], [11.629261, 1.5105, 22.107437], [15.077434, 1.5105, 26.764028], [10.458017, 0.0, 17.380364], [13.90619, 0.0, 22.036955], [17.354363, 0.0, 26.693546], [17.621847, 1.5105, 17.381398], [6.349468, 1.5105, 22.037989], [9.797641, 1.5105, 26.69458], [15.313704, 0.0, 13.758924], [4.041325, 0.0, 18.415515], [7.489498, 0.0, 23.072106], [7.974189, 1.5105, 13.762227], [11.422362, 1.5105, 18.418818], [14.870535, 1.5105, 23.075409], [8.836726, 0.0, 18.390991], [12.284899, 0.0, 23.047582], [15.733072, 0.0, 27.704173], [15.90988, 1.5105, 18.463515], [19.358053, 1.5105, 23.120106], [2.161993, 1.5105, 0.03444], [10.24793, 0.0, 15.566187], [13.696103, 0.0, 20.222778], [17.144276, 0.0, 24.879369], [17.776694, 1.5105, 15.527331], [6.504315, 1.5105, 20.183922], [9.952488, 1.5105, 24.840513], [13.657587, 0.0, 16.662409], [17.10576, 0.0, 21.319], [5.833381, 0.0, 25.975591], [6.592368, 1.5105, 16.552413], [10.040541, 1.5105, 21.209004], [13.488714, 1.5105, 25.865595]]}, "structure_after_relaxing_A": {"symbols": ["O", "O", "O", "O", "O", "O", "O", "O", "O", "O", "O", "O", "O", "O", "O", "O", "O", "O", "O", "O", "O", "O", "O", "O", "O", "O", "O", "O", "O", "O", "O", "O", "O", "O", "O", "O", "Al", "Al", "Al", "Al", "Al", "Al", "Al", "Al", "Al", "Ga", "Ga", "Ga", "Ga", "Ga", "Ga", "Ga", "Ga", "Ga", "Ga", "Ga", "Ga", "Ga", "Ga", "Ga", "O", "O", "O", "O", "O", "O", "O", "O", "O", "O", "O", "O", "O", "O", "O", "O", "O", "O", "O", "O", "O", "O", "O", "O", "O", "O", "O", "O", "O", "O", "O", "O", "O", "O", "O", "O", "In", "In", "In", "Al", "Al", "Al", "Al", "Al", "Al", "Al", "Al", "Al", "Al", "Al", "Al", "Ga", "Ga", "Ga", "Ga", "Ga", "Ga", "Ga", "Ga", "Ga"], "cell": [[14.720552, 0.0, 0.0], [0.0, 3.021, 0.0], [5.923681, 0.0, 27.742257]], "positions": [[3.302363, 0.0, 0.950201], [6.792981, 0.0, 5.581895], [10.212951, 0.0, 10.15995], [10.664711, 1.5105, 0.936916], [14.103622, 1.5105, 5.569421], [2.830501, 1.5105, 10.116802], [13.004655, 0.0, 0.929284], [1.720489, 0.0, 5.550808], [5.141834, 0.0, 10.162748], [5.703084, 1.5105, 0.940478], [9.150221, 1.5105, 5.539925], [12.548384, 1.5105, 10.106503], [8.270493, 0.0, 1.144108], [11.70947, 0.0, 5.760899], [15.150169, 0.0, 10.367936], [0.8782, 1.5105, 1.175037], [4.269299, 1.5105, 5.799989], [7.690162, 1.5105, 10.379702], [9.919273, 0.0, 3.393649], [13.357012, 0.0, 8.002401], [17.031408, 0.0, 12.510264], [2.504848, 1.5105, 3.416758], [5.938071, 1.5105, 8.009933], [9.35523, 1.5105, 12.580011], [5.072359, 0.0, 3.562337], [8.523299, 0.0, 8.166468], [11.850946, 0.0, 12.822805], [12.471299, 1.5105, 3.622415], [15.91961, 1.5105, 8.219664], [4.768851, 1.5105, 12.828155], [14.817875, 0.0, 3.604739], [3.535669, 0.0, 8.218041], [7.044464, 0.0, 12.820425], [7.539559, 1.5105, 3.589006], [10.979135, 1.5105, 8.189574], [14.205358, 1.5105, 12.700983], [5.015586, 0.0, 0.011202], [8.479584, 0.0, 4.602958], [11.891368, 0.0, 9.167701], [12.328441, 1.5105, -0.027354], [1.053833, 1.5105, 4.608198], [4.487779, 1.5105, 9.170615], [13.143369, 0.0, 4.561029], [16.581622, 0.0, 9.173883], [5.398496, 0.0, 13.791811], [5.77351, 1.5105, 4.555067], [9.216876, 1.5105, 9.165369], [12.484503, 1.5105, 13.839576], [14.679369, 0.0, 1.716953], [3.373224, 0.0, 6.352584], [6.809985, 0.0, 10.962604], [7.378328, 1.5105, 1.714097], [10.813892, 1.5105, 6.323099], [14.207828, 1.5105, 10.851074], [3.379995, 0.0, 2.821577], [6.83238, 0.0, 7.448904], [10.224692, 0.0, 12.019009], [10.810037, 1.5105, 2.815787], [14.249611, 1.5105, 7.440821], [3.168248, 1.5105, 11.94593], [13.434991, 0.0, 14.854137], [16.83166, 0.0, 19.470836], [5.573016, 0.0, 24.141671], [6.335465, 1.5105, 14.750564], [9.778276, 1.5105, 19.360796], [13.212557, 1.5105, 24.064012], [8.649465, 0.0, 14.788696], [12.096363, 0.0, 19.410828], [15.55694, 0.0, 24.047868], [16.060083, 1.5105, 14.962237], [4.78894, 1.5105, 19.61884], [8.280433, 1.5105, 24.297788], [3.957652, 0.0, 14.997437], [7.401911, 0.0, 19.622918], [10.85026, 0.0, 24.262824], [10.982644, 1.5105, 15.079844], [14.473938, 1.5105, 19.691731], [17.930756, 1.5105, 24.357965], [5.728801, 0.0, 17.145418], [9.167404, 0.0, 21.774026], [12.383831, 0.0, 26.524906], [12.796573, 1.5105, 17.232724], [16.244719, 1.5105, 21.886144], [19.706919, 1.5105, 26.566746], [15.283086, 0.0, 17.548368], [18.715218, 0.0, 22.192185], [7.547232, 0.0, 26.787513], [8.200945, 1.5105, 17.455405], [11.629261, 1.5105, 22.107437], [14.948114, 1.5105, 26.748316], [10.465467, 0.0, 17.406601], [13.90619, 0.0, 22.036955], [17.283313, 0.0, 26.686553], [17.621313, 1.5105, 17.389529], [6.349468, 1.5105, 22.037989], [9.989914, 1.5105, 26.765507], [15.328649, 0.0, 13.744203], [4.041325, 0.0, 18.415515], [7.507341, 0.0, 23.098615], [7.989012, 1.5105, 13.810412], [11.422362, 1.5105, 18.418818], [14.871762, 1.5105, 23.102632], [8.843048, 0.0, 18.414991], [12.284899, 0.0, 23.047582], [15.629881, 0.0, 27.68412], [15.920166, 1.5105, 18.480633], [19.358053, 1.5105, 23.120106], [2.323172, 1.5105, -0.049723], [10.226993, 0.0, 15.615768], [13.696103, 0.0, 20.222778], [17.138142, 0.0, 24.866785], [17.766876, 1.5105, 15.539553], [6.504315, 1.5105, 20.183922], [9.999069, 1.5105, 24.892796], [13.674981, 0.0, 16.699463], [17.10576, 0.0, 21.319], [5.869668, 0.0, 25.997735], [6.599049, 1.5105, 16.591008], [10.040541, 1.5105, 21.209004], [13.291122, 1.5105, 25.950396]]}}, "run_times": ["r²SCAN relaxation of a strained layer in the DFT code, 2 runs (20 atoms): 53 to 60 s each on 16 vCPUs (Intel Xeon).", "r²SCAN bands and permittivity of a strained layer in the DFT code, 2 runs (20 atoms): 38 to 45 s each on 16 vCPUs (AMD EPYC).", "r²SCAN, HSE06, dielectric-dependent hybrid and spin–orbit levels of a strained layer in the DFT code, 2 runs (20 atoms): 36 to 49 s each on 16 vCPUs (AMD EPYC).", "r²SCAN relaxation of the superlattice (120 atoms): 69 s on 16 vCPUs (AMD EPYC)."]}